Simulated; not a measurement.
{"formula": "MnCO3", "space_group": "Pnma", "property": "magnetic ground state among collinear orders", "method": {"name": "r²SCAN+U (U = 1.7 eV on Mn)", "program": "dft", "known_error": "On oxides and halides with a U in our tests, it told rightly whether a magnet has a net moment or is an antiferromagnet in 158 of 184, missed measured ordered moments by 0.3 μB on average, and gave an order to 10 of 11 that really have none. Its competing phases and elements may have used any of our builds. Put on one zero, their energies agreed within 0.13 meV per atom in nine of ten, but about one magnetic run in fifty ended in another state."}, "notes": ["The moments are spins alone, and a site's is that within a sphere whose radius is about 0.4 of its atom's shortest bond.", "In our tests on oxides of divalent Mn or Ni, the gap in r²SCAN with a U was mostly too narrow, by up to 1.8 eV."], "caution": "Some of these results are doubtful; see the notes after them.", "values": {"magnetic_order": "antiferromagnetic", "kind_of_order_is_decided_in_this_method": true, "net_moment_μB_per_formula_unit": 0.0, "site_moments_μB": {"Mn": [4.29, -4.29]}, "list_of_orders": [{"order": "the ground state's order (spins opposed in all of the Mn–Mn pairs at 3.78 Å, all at 3.93 Å and none at 4.41 Å)", "energy_meV_per_magnetic_atom": -21}, {"order": "spins opposed in half of the Mn–Mn pairs at 3.78 Å, all at 3.93 Å and none at 4.41 Å", "energy_meV_per_magnetic_atom": -18.3}, {"order": "spins opposed in half of the Mn–Mn pairs at 3.78 Å, all at 3.93 Å and all at 4.41 Å", "energy_meV_per_magnetic_atom": -17.6}, {"order": "spins opposed in all of the Mn–Mn pairs at 3.78 Å, half at 3.93 Å and none at 4.41 Å", "energy_meV_per_magnetic_atom": -15.7}, {"order": "parallel spins", "energy_meV_per_magnetic_atom": 0}]}, "structure": {"cell": {"a": 6.133, "b": 7.865, "c": 4.414}, "sites": [["Mn", "4a", 0, 0, 0], ["C", "4c", 0.134, 0.25, 0.4915], ["O", "4c", 0.0456, 0.25, 0.2288], ["O", "8d", 0.1815, 0.1081, 0.6216]], "relaxed_in": "r²SCAN+U (U = 1.7 eV on Mn)", "starting_structure": "a calculated one from the Open Quantum Materials Database"}, "ground_state": {"method": "r²SCAN+U", "program": "dft", "energy_above_hull_meV_per_atom": 32}, "notes_on_the_results": {"notes": ["By their coarse meshes of k-points, the list's energies can be several meV off.", "The crystal lies 32 meV per atom above another structure of this formula, a measured one (COD 2101387) in space group R-3c.", "Spins are opposed in all of the Mn–Mn pairs at 3.78 Å and in all at 3.93 Å. The spins form alternating (110) layers, 2.4 Å apart.", "This is the lowest state found from 17 collinear starts. The list's distances and energies, per Mn, are from rougher runs with fewer k-points, on the structure relaxed from parallel spins. With the full k-points, and relaxed only where that promised a gain, this state lies 21 meV per Mn below parallel spins. Relaxing this order promised next to no gain, so its structure is the one to which the parallel start relaxed. The list leaves out further states, from −15.5 up."]}}